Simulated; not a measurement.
{"formula": "Cs2SnTeSe2", "space_group": "C2/m", "property": "relaxed structure and formation energy", "method": {"name": "r²SCAN+rVV10", "program": "dft"}, "notes": ["A learned potential took the relaxation's first steps, and DFT finished it. No distortion of lower symmetry was looked for, except any that an order of spins or orbitals brings, so the crystal may be unstable against one.", "The values with spin–orbit coupling rest on a further run, with no atom moved. All the others leave it out.", "The hull is built from a list of measured and predicted phases of these elements, in the same method. Most of those were relaxed by a learned potential and then loosely by DFT, which in a few left the potential's cell as it was.", "A label such as Cs1 counts that element's sites, in the structure's order.", "The gap in r²SCAN+rVV10 is typically 20 to 30% too narrow, by our tests."], "values": {"formation_energy_eV_per_atom": -1.024, "energy_above_hull_meV_per_atom": 14, "cohesive_energy_eV_per_atom": 3.18, "band_gap_eV": 1.98, "gap_is_direct": false, "least_direct_gap_eV": 1.99, "density_g_per_cm3": 4.35, "volume_Å3_per_atom": 42.61, "magnetic_order": "none", "formation_energy_with_spin_orbit_eV_per_atom": -1.022, "band_gap_with_spin_orbit_eV": 1.94, "least_direct_gap_with_spin_orbit_eV": 1.94, "dimensions_of_bonding": 3, "is_polar": false, "nearest_neighbours_Å": {"Sn–Se": 2.47, "Sn–Te": 2.68, "Cs–Se": 3.64}, "neighbours": {"Cs1": "5 Se (1 at 3.64, 2 at 3.75 and 2 at 3.86 Å) and 2 Te at 3.71 and 3.78 Å", "Cs2": "4 Se (1 at 3.64, 1 at 3.70 and 2 at 4.49 Å) and 3 Te (1 at 3.84 and 2 at 3.85 Å) [2 more Se at 4.70 Å]", "Sn": "3 Se (1 at 2.47 and 2 at 2.61 Å) and 1 Te at 2.68 Å [SnSe₃Te tetrahedron, angles 95 to 118°]", "Te": "1 Sn at 2.68 Å and 5 Cs at 3.71 to 3.85 Å", "Se1": "2 Sn at 2.61 Å (85° apart) and 4 Cs (2 at 3.75 and 2 at 4.49 Å)", "Se2": "1 Sn at 2.47 Å and 5 Cs (2 at 3.64, 1 at 3.70 and 2 at 3.86 Å)"}, "shortest_distances_of_other_pairs_Å": {"Sn–Sn": 3.54}, "lowest_mixture_of_other_formulas": [{"formula": "Cs2SnSe3", "space_group": "C2/m", "share_of_atoms": 0.667, "formation_energy_eV_per_atom": -1.111, "structure_is_from": "the Materials Project"}, {"formula": "Cs3SnTe3", "space_group": "C2/c", "share_of_atoms": 0.156, "formation_energy_eV_per_atom": -1.072, "structure_is_from": "the Materials Project"}, {"formula": "Cs2SnTe4", "space_group": "Pnma", "share_of_atoms": 0.156, "formation_energy_eV_per_atom": -0.778, "structure_is_from": "the Materials Project"}, {"formula": "SnTe", "space_group": "Fm-3m", "share_of_atoms": 0.022, "formation_energy_eV_per_atom": -0.283, "structure_is_from": "the Materials Project"}], "energy_above_that_mixture_meV_per_atom": 11}, "structure": {"cell": {"a": 15.171, "b": 7.649, "c": 10.713, "beta": 124.66}, "sites": [["Cs", "4i", 0.0955, 0, 0.3571], ["Cs", "4i", 0.3215, 0, 0.1978], ["Sn", "4i", 0.3814, 0, 0.8136], ["Te", "4i", 0.188, 0, 0.7678], ["Se", "4g", 0, 0.2486, 0], ["Se", "4i", 0.3875, 0, 0.5877]], "relaxed_in": "r²SCAN+rVV10", "before_relaxation": {"source": "a calculated one, made by putting other elements into a structure from the Materials Project or the Crystallography Open Database and relaxing it with the learned potential PET-OMat", "space_group": "C2/m", "cell": {"a": 16.004, "b": 7.815, "c": 11.068, "beta": 125.55}, "sites": [["Cs", "4i", 0.0954, 0, 0.3637], ["Cs", "4i", 0.3392, 0, 0.2074], ["Sn", "4i", 0.3804, 0, 0.8188], ["Te", "4i", 0.1954, 0, 0.7777], ["Se", "4g", 0, 0.2522, 0], ["Se", "4i", 0.3797, 0, 0.5915]]}}, "notes_on_the_results": {"notes": ["Through its 1 Te and 3 Se, Sn shares an edge with 1 Sn. That count leaves out Cs.", "The formation energy is relative to bcc Cs, grey Sn, trigonal Te and trigonal Se.", "The crystal lies 14 meV per atom above another structure of this formula, one from OQMD in space group C2/m too but with its atoms arranged differently. That structure has a formation energy of −1.038 eV per atom and 41.4 Å³ per atom, and is listed with 12 atoms in its primitive cell. On its own mesh of k-points, that structure's gap is 1.9 eV in r²SCAN+rVV10.", "No moments survive from a start with parallel spins.", "The band gap is indirect, from Γ to the zone-boundary point k = (1, 0, −0.5). The least direct gap lies at Γ. Here k is in the reciprocal axes of the conventional cell."], "on_the_method": {"known_error": "On compounds with a large volume per atom in our tests, it missed measured formation enthalpies by 0.06 eV per atom and volumes by 1.7% on average. Its competing phases and elements may have used any of our builds. Put on one zero, their energies agreed within 0.13 meV per atom in nine of ten, but about one magnetic run in fifty ended in another state."}}, "run_times": {"relaxation_and_ground_state": ["The learned potential PET-MAD, first guess at the structure, which DFT may not use (12 atoms): 16 s on 4 vCPUs (AMD EPYC).", "r²SCAN+rVV10 single point, 2 runs (12 atoms): 15 s (16 k-points) and 21 s (24 k-points, spin-polarised) on 4 vCPUs (Intel Xeon).", "r²SCAN+rVV10 relaxation (12 atoms, 24 k-points, 7 steps): 43 s on 4 vCPUs (Intel Xeon Platinum 8375C).", "r²SCAN+rVV10 relaxation (12 atoms, 96 k-points, 2 steps): 17 s on 16 vCPUs (Intel Xeon).", "r²SCAN+rVV10 single point with band energies, 2 runs (12 atoms, 24 k-points): 24 s (bands at 17 k-points) and 40 s (bands at 60 k-points) on 4 vCPUs (Intel Xeon 6975P-C).", "r²SCAN+rVV10 single point with band energies (12 atoms, 24 k-points, bands at 32 k-points): 17 s on 16 vCPUs (Intel Xeon).", "r²SCAN+rVV10+SOC single point with band energies (12 atoms, 16 k-points, bands at 10 k-points): 24 s on 16 vCPUs (Intel Xeon).", "Together these used 26 vCPU-minutes."]}}